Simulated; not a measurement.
{"formula": "DyRh4B4", "space_group": "P4_2/nmc", "property": "plasma frequency and Fermi velocity", "method": {"name": "r²SCAN", "program": "Our DFT code and BoltzTraP2 26.3.1", "known_error": "In our tests on 28 metals, its plasma frequencies missed the measured ones by 13% in the median and were mostly too high, most of all in the magnets Fe and FeSn, at 1.7 and 2.6 times the measured."}, "notes": ["BoltzTraP2 interpolated the bands from 655 irreducible k-points. The sums over the Fermi surface are at 300 K, without spin–orbit coupling. The plasma frequency is Drude's, unscreened. All electrons are taken to have one mean free path λ, which isn't calculated. Correlations that make electrons heavier are left out.", "The remaining notes are on the crystal's structure and ground state.", "Dy is calculated as trivalent, with its 4f electrons held in the core, so their moment and levels are left out. Its PAW file is pslibrary's, regenerated with an added f projector that was set by agreement with VASP."], "structure": {"origin_choice": 2, "cell": {"a": 5.304, "c": 7.41}, "sites": [["Dy", "2a", 0.75, 0.25, 0.75], ["Rh", "8g", 0.25, 0.5016, 0.6045], ["B", "8g", 0.25, 0.0801, 0.8999]], "relaxed_in": "r²SCAN", "starting_structure": "a calculated one from the Materials Project"}, "values": {"plasma_frequency_eV": 3.75, "rms_fermi_velocity_1e5_m_per_s": 3.6, "resistivity_times_mean_free_path_1e-16_ohm_m2": 13.8, "lowest_plasma_frequency_eV": 3.17, "highest_plasma_frequency_eV": 4.0, "resistivity_times_mean_free_path_along_best_axis_1e-16_ohm_m2": 12.6, "resistivity_times_mean_free_path_along_worst_axis_1e-16_ohm_m2": 17.1}, "ground_state": {"method": "r²SCAN", "program": "our DFT code", "energy_above_hull_meV_per_atom": 16, "magnetic_order_without_4f_moments": "none"}, "notes_on_the_results": {"notes": ["The plasma frequency is 4.00 eV in the ab plane and 3.17 along c, with a root mean square of 3.75. On their own k-mesh, these sums have 0.48 states per eV and atom at the Fermi level.", "The resistivity times λ is 12.6 × 10⁻¹⁶ Ω m² in the ab plane and 17.1 along c, with a harmonic mean of 13.8."]}, "run_times": {"this_property": ["Our DFT code, r²SCAN single point with band energies, 7 runs (18 atoms, 216 k-points): from 11 s (bands at 48 k-points) to 46 s (bands at 655 k-points) on 16 vCPUs (AMD EPYC), summing to 2.6 min.", "BoltzTraP2, band interpolation and Boltzmann transport, 4 runs (18 atoms, 6 bands): from 2 s (48 irreducible k-points) to 5 s (655 irreducible k-points) on 4 vCPUs (Intel Xeon), summing to 13 s.", "Together these used 43 vCPU-minutes."]}}